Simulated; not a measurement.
{"material": "amorphous Sr₀.₈Hf₀.₂O₁.₂ on InGaP₂", "family": "amorphous insulators on silicon, germanium and other cubic channels", "design": {"channel": "InGaP2", "host": "Sr", "guest": "Hf", "share": 0.2, "nitrogen": 0}, "what": "one periodic stack of amorphous Sr₀.₈Hf₀.₂O₁.₂ and InGaP₂(001), with two interfaces", "formula": "Ga24Hf12In24Sr48O84P40", "method": "A stack is periodic, with two abrupt interfaces on InGaP₂(001), and has no native oxide, interlayer, hydrogen or fixed charge. Both of the channel's faces end in Ga and In. The insulator has just enough extra anions to take the electrons of the faces' cut bonds. The channel is an unstrained, ordered cell of eight atoms, and not a random alloy. The insulator was melted and quenched between the faces by the learned potential PET-MAD, with every mass set to 25 u, under restraints that keep the channel whole, its back bonds free of anions, the anions apart and the film unpolarised. Then r²SCAN relaxed it for up to about eight steps at one k-point, with the channel's inner planes held, and lined up the two sides by the potentials at their atoms. The insulator's edges are medians over 6 cells of the glass alone, which PET-MAD quenched and r²SCAN relaxed. They are from PBE0 with 1/ε∞ of exact exchange, in one snapshot of PET-MAD's zero-point and 300 K vibrations. The channel's edges are HSE06's at r²SCAN's lattice, with the valence edge raised as spin–orbit coupling raises r²SCAN's. The code is our DFT code, but for the channel's lattice and spin–orbit shift and the glass's ε∞, which are VASP's.", "check_against_measurements": {"summary": "This method failed its check, against internal photoemission from one group on 12 channels and photoemission from seven groups on silicon. Between channels, a change in the insulator's conduction edge over the channel's valence edge was 0.68 eV off (root mean square), where 0.5 was allowed and predicting no change gives 0.70. A change of insulator was 0.69 eV off for electrons, against 0.64, and 0.87 for holes, against 0.92. Without silica, both were about twice as far off as predicting no change. Against internal photoemission, the conduction edges of insulators other than silica lay 0.5 eV too low on silicon, on average, and 0.5 eV too high on germanium. Barriers for holes were 0.7 eV too high on average, and Al₂O₃'s and HfO₂'s on silicon 0.9 to 2.3 eV too high. Nine of the alloy channels weren't compared, SiGe among them. The channel's gap, which the barrier for electrons subtracts, is unchecked, as are the density, the permittivity and the bonds.", "properties": {}}, "caveats": ["The potential feels no long-range field, and it sets where the ions near the interface end up, and so the interface's dipole. Melting eight pairs again in r²SCAN moved their mean barriers by up to 0.7 eV, and the standard errors leave that out.", "A stack has a gap if r²SCAN gives it over 0.3 eV at its one k-point. The others are averaged in, and the mean is unsound if they are the majority.", "By our own rule, a cell is partly crystallised if its cations' strongest Bragg peak is over half a perfect crystal's. Glassy ones have 0.15 to 0.4 of it, and some lie between.", "The hybrid's gaps of these glasses can miss those of real films by about 2 eV either way. Silica's is 9.9 eV against a measured 8.9 (Afanas'ev and Stesmans, 2000)."], "this_stack": {"electron_barrier_ev": 1.449, "hole_barrier_ev": 1.628, "r2scan_gap_at_one_k_point_ev": 1.937}, "mean_of_all_stacks": {"electron_barrier_ev": 1.341, "hole_barrier_ev": 1.735, "percent_with_a_gap": 100.0}, "partly_crystallised": false, "strongest_bragg_peak_of_the_cations": 0.261, "mean_atom_of_the_channel_faces": {"bonds_to_insulator_anions": 2.062, "bonds_to_insulator_cations": 0.0, "bonds_along_the_face": 0.0, "share_with_under_four_bonds": 0.0}, "largest_force_left_ev_angstrom": 0.064, "quench_ps": 13.8, "structure_from_learned_potential": {"lattice_angstrom": [[11.355, 0.0, 0.0], [0.0, 11.355, 0.0], [0.0, 0.0, 37.082]], "sites_fractional": [["Ga", 0.986, 0.9649, 0.3755], ["In", 0.3024, 0.3061, 0.3883], ["Ga", 0.998, 0.548, 0.3812], ["In", 0.2349, 0.7286, 0.3767], ["Ga", 0.5276, 0.0403, 0.3854], ["In", 0.7533, 0.2445, 0.3919], ["Ga", 0.5161, 0.5169, 0.3816], ["In", 0.7644, 0.7189, 0.3879], ["P", 0.1112, 0.3773, 0.3529], ["P", 0.3954, 0.146, 0.3467], ["P", 0.1215, 0.8711, 0.339], ["P", 0.3923, 0.6262, 0.3428], ["P", 0.6281, 0.3744, 0.3486], ["P", 0.884, 0.1248, 0.3471], ["P", 0.6153, 0.8717, 0.3521], ["P", 0.8842, 0.6357, 0.3366], ["Ga", 0.0031, 0.2502, 0.3092], ["In", 0.2607, 0.012, 0.3066], ["Ga", 0.0031, 0.7545, 0.3018], ["In", 0.2445, 0.4953, 0.3079], ["Ga", 0.5085, 0.257, 0.3062], ["In", 0.7462, 0.9968, 0.309], ["Ga", 0.5051, 0.7581, 0.3074], ["In", 0.7496, 0.4968, 0.3053], ["P", 0.1144, 0.125, 0.2679], ["P", 0.3856, 0.375, 0.2679], ["P", 0.1144, 0.625, 0.2679], ["P", 0.3856, 0.875, 0.2679], ["P", 0.6144, 0.125, 0.2679], ["P", 0.8856, 0.375, 0.2679], ["P", 0.6144, 0.625, 0.2679], ["P", 0.8856, 0.875, 0.2679], ["Ga", 0.0, 0.0, 0.2297], ["In", 0.25, 0.25, 0.2297], ["Ga", 0.0, 0.5, 0.2297], ["In", 0.25, 0.75, 0.2297], ["Ga", 0.5, 0.0, 0.2297], ["In", 0.75, 0.25, 0.2297], ["Ga", 0.5, 0.5, 0.2297], ["In", 0.75, 0.75, 0.2297], ["P", 0.1144, 0.375, 0.1914], ["P", 0.3856, 0.125, 0.1914], ["P", 0.1144, 0.875, 0.1914], ["P", 0.3856, 0.625, 0.1914], ["P", 0.6144, 0.375, 0.1914], ["P", 0.8856, 0.125, 0.1914], ["P", 0.6144, 0.875, 0.1914], ["P", 0.8856, 0.625, 0.1914], ["Ga", 0.0, 0.25, 0.1531], ["In", 0.25, 0.0, 0.1531], ["Ga", 0.0, 0.75, 0.1531], ["In", 0.25, 0.5, 0.1531], ["Ga", 0.5, 0.25, 0.1531], ["In", 0.75, 0.0, 0.1531], ["Ga", 0.5, 0.75, 0.1531], ["In", 0.75, 0.5, 0.1531], ["P", 0.1144, 0.125, 0.1148], ["P", 0.3856, 0.375, 0.1148], ["P", 0.1144, 0.625, 0.1148], ["P", 0.3856, 0.875, 0.1148], ["P", 0.6144, 0.125, 0.1148], ["P", 0.8856, 0.375, 0.1148], ["P", 0.6144, 0.625, 0.1148], ["P", 0.8856, 0.875, 0.1148], ["Ga", 0.9969, 0.9953, 0.0734], ["In", 0.2482, 0.2483, 0.0773], ["Ga", 0.0031, 0.4981, 0.0769], ["In", 0.2524, 0.7517, 0.0744], ["Ga", 0.4963, 0.9981, 0.0759], ["In", 0.7548, 0.2435, 0.0764], ["Ga", 0.5059, 0.4959, 0.0786], ["In", 0.7531, 0.7509, 0.0747], ["P", 0.1049, 0.3649, 0.0387], ["P", 0.3747, 0.123, 0.0369], ["P", 0.1166, 0.8745, 0.033], ["P", 0.3947, 0.6133, 0.0406], ["P", 0.6145, 0.3698, 0.04], ["P", 0.8706, 0.1167, 0.0322], ["P", 0.6138, 0.8776, 0.0355], ["P", 0.8938, 0.6183, 0.0355], ["Ga", 0.9828, 0.2537, 0.9969], ["In", 0.2175, 0.0373, 0.9944], ["Ga", 0.0412, 0.705, 0.9974], ["In", 0.263, 0.4729, 0.0063], ["Ga", 0.4811, 0.2643, 0.0028], ["In", 0.687, 0.0498, 0.9939], ["Ga", 0.5278, 0.7155, 0.0029], ["In", 0.7623, 0.4744, 0.0015], ["Hf", 0.984, 0.0985, 0.8416], ["O", 0.1508, 0.9659, 0.7113], ["O", 0.9182, 0.8624, 0.6509], ["O", 0.295, 0.5974, 0.9033], ["O", 0.4167, 0.43, 0.412], ["Sr", 0.4881, 0.915, 0.9239], ["O", 0.9079, 0.6953, 0.5926], ["O", 0.9923, 0.5804, 0.4974], ["O", 0.5786, 0.3256, 0.4912], ["O", 0.9759, 0.116, 0.4985], ["Sr", 0.7646, 0.7535, 0.6887], ["Sr", 0.6248, 0.0639, 0.6691], ["Sr", 0.8099, 0.3422, 0.9047], ["O", 0.5421, 0.651, 0.6262], ["O", 0.885, 0.5943, 0.4162], ["O", 0.8457, 0.2735, 0.4393], ["O", 0.893, 0.7013, 0.8174], ["O", 0.1066, 0.094, 0.8046], ["Sr", 0.1019, 0.776, 0.6837], ["O", 0.1283, 0.6106, 0.403], ["Sr", 0.0565, 0.27, 0.7663], ["O", 0.8238, 0.08, 0.8218], ["O", 0.0039, 0.9665, 0.8748], ["O", 0.5336, 0.2346, 0.8057], ["Sr", 0.2372, 0.5933, 0.508], ["O", 0.6019, 0.6229, 0.4109], ["O", 0.8468, 0.406, 0.5307], ["Sr", 0.1596, 0.1178, 0.9106], ["O", 0.4368, 0.5047, 0.5316], ["O", 0.6783, 0.6332, 0.499], ["Hf", 0.0198, 0.4481, 0.5375], ["Sr", 0.8532, 0.7321, 0.5267], ["O", 0.9991, 0.2319, 0.875], ["Sr", 0.7176, 0.5751, 0.5961], ["Sr", 0.5844, 0.6058, 0.7626], ["O", 0.9314, 0.4991, 0.873], ["Sr", 0.4574, 0.2503, 0.6264], ["O", 0.6462, 0.6139, 0.981], ["O", 0.2196, 0.0067, 0.4801], ["Sr", 0.4797, 0.5395, 0.9393], ["O", 0.4646, 0.0449, 0.8523], ["Sr", 0.8663, 0.4048, 0.6962], ["O", 0.8871, 0.8629, 0.4017], ["O", 0.0224, 0.3365, 0.581], ["O", 0.6577, 0.2154, 0.5554], ["Sr", 0.8131, 0.4994, 0.4693], ["Hf", 0.5185, 0.9571, 0.7466], ["Sr", 0.585, 0.0219, 0.5699], ["Hf", 0.8467, 0.8844, 0.6014], ["O", 0.0272, 0.5533, 0.6882], ["O", 0.4704, 0.771, 0.8722], ["O", 0.8193, 0.4439, 0.6345], ["Sr", 0.1876, 0.2156, 0.5567], ["O", 0.1935, 0.0006, 0.5497], ["Hf", 0.0484, 0.9645, 0.5163], ["O", 0.0052, 0.7566, 0.9516], ["O", 0.8732, 0.3511, 0.9717], ["Sr", 0.2565, 0.5334, 0.6894], ["O", 0.7038, 0.8261, 0.5727], ["Sr", 0.5359, 0.7128, 0.5404], ["Sr", 0.7781, 0.233, 0.5041], ["O", 0.1678, 0.6116, 0.9848], ["Sr", 0.445, 0.1527, 0.4762], ["O", 0.3898, 0.3713, 0.9758], ["Sr", 0.9854, 0.7389, 0.8818], ["Sr", 0.2793, 0.5116, 0.7758], ["O", 0.2374, 0.6963, 0.6403], ["Sr", 0.4882, 0.2307, 0.9101], ["Sr", 0.4709, 0.8058, 0.439], ["O", 0.2631, 0.1954, 0.4317], ["O", 0.3863, 0.7421, 0.4921], ["O", 0.1298, 0.3575, 0.5077], ["O", 0.444, 0.4961, 0.7288], ["Hf", 0.5291, 0.3457, 0.5454], ["O", 0.2836, 0.9793, 0.9446], ["Sr", 0.2454, 0.1462, 0.7063], ["Hf", 0.3265, 0.6513, 0.8527], ["Sr", 0.0185, 0.5199, 0.6235], ["O", 0.3805, 0.9726, 0.7834], ["O", 0.292, 0.2572, 0.8794], ["Sr", 0.6649, 0.703, 0.8547], ["Sr", 0.7882, 0.8865, 0.7873], ["O", 0.6434, 0.0438, 0.7709], ["Sr", 0.7844, 0.9815, 0.8912], ["O", 0.4823, 0.0314, 0.6253], ["O", 0.1477, 0.8012, 0.5128], ["Sr", 0.4224, 0.8232, 0.6338], ["O", 0.9284, 0.8771, 0.485], ["Sr", 0.953, 0.0165, 0.6994], ["O", 0.5667, 0.1699, 0.9711], ["Sr", 0.7896, 0.7671, 0.96], ["Sr", 0.5774, 0.4842, 0.6715], ["Sr", 0.241, 0.757, 0.9451], ["O", 0.7113, 0.5182, 0.8175], ["O", 0.439, 0.5663, 0.8209], ["O", 0.5635, 0.4131, 0.5941], ["O", 0.4483, 0.084, 0.7164], ["Sr", 0.0648, 0.2488, 0.4553], ["O", 0.3231, 0.3977, 0.6449], ["Sr", 0.817, 0.268, 0.5978], ["Hf", 0.4577, 0.8848, 0.8276], ["O", 0.4502, 0.7502, 0.961], ["Hf", 0.8829, 0.5296, 0.8228], ["O", 0.188, 0.561, 0.8347], ["O", 0.9958, 0.2207, 0.7093], ["O", 0.9639, 0.4532, 0.7822], ["O", 0.7296, 0.5673, 0.7159], ["Hf", 0.6317, 0.1046, 0.8275], ["O", 0.6483, 0.1055, 0.4126], ["O", 0.675, 0.183, 0.874], ["O", 0.3528, 0.7998, 0.5675], ["O", 0.6905, 0.953, 0.9474], ["O", 0.5518, 0.8087, 0.7855], ["O", 0.0957, 0.1649, 0.9719], ["O", 0.7723, 0.0402, 0.6149], ["Sr", 0.0372, 0.7366, 0.4499], ["O", 0.7929, 0.7707, 0.8976], ["O", 0.8975, 0.8354, 0.7338], ["O", 0.6486, 0.922, 0.8414], ["Sr", 0.1473, 0.4218, 0.881], ["O", 0.2536, 0.8325, 0.4222], ["O", 0.139, 0.559, 0.5646], ["O", 0.185, 0.6812, 0.7427], ["O", 0.0637, 0.0339, 0.4156], ["Hf", 0.3138, 0.8886, 0.5223], ["Sr", 0.3208, 0.1665, 0.8162], ["O", 0.5987, 0.4165, 0.9038], ["O", 0.3979, 0.2415, 0.5549], ["O", 0.29, 0.8084, 0.83], ["Sr", 0.1889, 0.8789, 0.7727], ["Sr", 0.4988, 0.2798, 0.7393], ["O", 0.9607, 0.9208, 0.5619], ["Sr", 0.5571, 0.4047, 0.8415], ["Sr", 0.1291, 0.7695, 0.583], ["O", 0.4649, 0.9767, 0.5128], ["Sr", 0.9786, 0.6364, 0.7472], ["Sr", 0.8539, 0.0179, 0.4448], ["O", 0.2672, 0.2881, 0.759], ["O", 0.4226, 0.0057, 0.4231], ["Sr", 0.5174, 0.5146, 0.4701], ["Hf", 0.2369, 0.01, 0.4289], ["O", 0.5957, 0.8738, 0.7051], ["Sr", 0.3612, 0.5419, 0.5991], ["O", 0.6005, 0.274, 0.6788]]}, "structure_after_r2scan": {"lattice_angstrom": [[11.355, 0.0, 0.0], [0.0, 11.355, 0.0], [0.0, 0.0, 37.082]], "sites_fractional": [["Ga", 0.9841, 0.9633, 0.3768], ["In", 0.2991, 0.3054, 0.388], ["Ga", 0.995, 0.5456, 0.3808], ["In", 0.2252, 0.7266, 0.3754], ["Ga", 0.527, 0.0394, 0.3858], ["In", 0.7524, 0.2409, 0.3918], ["Ga", 0.5135, 0.5147, 0.3802], ["In", 0.7626, 0.7154, 0.3877], ["P", 0.1091, 0.3762, 0.3522], ["P", 0.3961, 0.1468, 0.3468], ["P", 0.1169, 0.8724, 0.3383], ["P", 0.3896, 0.6283, 0.3424], ["P", 0.6276, 0.372, 0.3482], ["P", 0.8848, 0.1242, 0.3471], ["P", 0.6143, 0.8703, 0.3518], ["P", 0.8834, 0.6359, 0.3361], ["Ga", 0.0027, 0.2493, 0.309], ["In", 0.2611, 0.0123, 0.3072], ["Ga", 0.0017, 0.7539, 0.3014], ["In", 0.2437, 0.4946, 0.3081], ["Ga", 0.5085, 0.2568, 0.306], ["In", 0.7459, 0.9964, 0.3095], ["Ga", 0.5048, 0.7581, 0.3072], ["In", 0.749, 0.4959, 0.3053], ["P", 0.1144, 0.125, 0.2679], ["P", 0.3856, 0.375, 0.2679], ["P", 0.1144, 0.625, 0.2679], ["P", 0.3856, 0.875, 0.2679], ["P", 0.6144, 0.125, 0.2679], ["P", 0.8856, 0.375, 0.2679], ["P", 0.6144, 0.625, 0.2679], ["P", 0.8856, 0.875, 0.2679], ["Ga", 0.0, 0.0, 0.2297], ["In", 0.25, 0.25, 0.2297], ["Ga", 0.0, 0.5, 0.2297], ["In", 0.25, 0.75, 0.2297], ["Ga", 0.5, 0.0, 0.2297], ["In", 0.75, 0.25, 0.2297], ["Ga", 0.5, 0.5, 0.2297], ["In", 0.75, 0.75, 0.2297], ["P", 0.1144, 0.375, 0.1914], ["P", 0.3856, 0.125, 0.1914], ["P", 0.1144, 0.875, 0.1914], ["P", 0.3856, 0.625, 0.1914], ["P", 0.6144, 0.375, 0.1914], ["P", 0.8856, 0.125, 0.1914], ["P", 0.6144, 0.875, 0.1914], ["P", 0.8856, 0.625, 0.1914], ["Ga", 0.0, 0.25, 0.1531], ["In", 0.25, 0.0, 0.1531], ["Ga", 0.0, 0.75, 0.1531], ["In", 0.25, 0.5, 0.1531], ["Ga", 0.5, 0.25, 0.1531], ["In", 0.75, 0.0, 0.1531], ["Ga", 0.5, 0.75, 0.1531], ["In", 0.75, 0.5, 0.1531], ["P", 0.1144, 0.125, 0.1148], ["P", 0.3856, 0.375, 0.1148], ["P", 0.1144, 0.625, 0.1148], ["P", 0.3856, 0.875, 0.1148], ["P", 0.6144, 0.125, 0.1148], ["P", 0.8856, 0.375, 0.1148], ["P", 0.6144, 0.625, 0.1148], ["P", 0.8856, 0.875, 0.1148], ["Ga", 0.9959, 0.9967, 0.0737], ["In", 0.2469, 0.2493, 0.0773], ["Ga", 0.0019, 0.499, 0.077], ["In", 0.2505, 0.7532, 0.0746], ["Ga", 0.4952, 0.999, 0.0762], ["In", 0.7536, 0.2446, 0.0766], ["Ga", 0.5042, 0.4976, 0.0789], ["In", 0.7519, 0.7521, 0.0751], ["P", 0.1021, 0.3653, 0.039], ["P", 0.3737, 0.1232, 0.0373], ["P", 0.1145, 0.8768, 0.0336], ["P", 0.3926, 0.6149, 0.0412], ["P", 0.6127, 0.3719, 0.0408], ["P", 0.8683, 0.1166, 0.0329], ["P", 0.6121, 0.8791, 0.0364], ["P", 0.8916, 0.6196, 0.0364], ["Ga", 0.9786, 0.2545, 0.9976], ["In", 0.2148, 0.0397, 0.9948], ["Ga", 0.0377, 0.7077, 0.9983], ["In", 0.2598, 0.475, 0.007], ["Ga", 0.4792, 0.2668, 0.004], ["In", 0.6825, 0.0522, 0.9949], ["Ga", 0.5251, 0.7187, 0.0035], ["In", 0.7594, 0.4772, 0.0021], ["Hf", 0.9648, 0.0974, 0.8428], ["O", 0.1249, 0.9569, 0.7141], ["O", 0.888, 0.8587, 0.6542], ["O", 0.284, 0.5904, 0.9065], ["O", 0.4128, 0.4308, 0.4104], ["Sr", 0.4827, 0.9176, 0.9233], ["O", 0.8953, 0.6942, 0.5954], ["O", 0.9887, 0.5753, 0.4979], ["O", 0.5666, 0.3218, 0.4918], ["O", 0.9684, 0.1077, 0.4989], ["Sr", 0.7246, 0.7482, 0.6887], ["Sr", 0.6101, 0.0701, 0.6726], ["Sr", 0.7944, 0.3403, 0.9062], ["O", 0.5564, 0.6683, 0.6416], ["O", 0.8816, 0.5897, 0.4156], ["O", 0.8387, 0.2711, 0.44], ["O", 0.8754, 0.7015, 0.8209], ["O", 0.0853, 0.0961, 0.8056], ["Sr", 0.075, 0.7713, 0.6843], ["O", 0.1246, 0.608, 0.4029], ["Sr", 0.0323, 0.2696, 0.7671], ["O", 0.8031, 0.0754, 0.8247], ["O", 0.9911, 0.966, 0.8757], ["O", 0.5118, 0.2297, 0.8075], ["Sr", 0.2353, 0.5979, 0.5103], ["O", 0.6005, 0.6202, 0.4089], ["O", 0.8494, 0.3924, 0.5286], ["Sr", 0.1446, 0.1108, 0.911], ["O", 0.4291, 0.5081, 0.529], ["O", 0.6748, 0.6267, 0.4978], ["Hf", 0.0187, 0.441, 0.537], ["Sr", 0.8462, 0.7194, 0.5288], ["O", 0.9794, 0.2279, 0.8772], ["Sr", 0.698, 0.5785, 0.6018], ["Sr", 0.5663, 0.5989, 0.7672], ["O", 0.9164, 0.4986, 0.876], ["Sr", 0.4486, 0.2612, 0.6274], ["O", 0.6428, 0.6163, 0.9821], ["O", 0.2354, 0.0122, 0.4801], ["Sr", 0.472, 0.543, 0.9409], ["O", 0.4425, 0.0379, 0.8531], ["Sr", 0.8377, 0.3928, 0.694], ["O", 0.8849, 0.8592, 0.402], ["O", 0.0225, 0.3302, 0.5808], ["O", 0.6437, 0.2235, 0.5577], ["Sr", 0.8128, 0.493, 0.4689], ["Hf", 0.4931, 0.9546, 0.7487], ["Sr", 0.5742, 0.0245, 0.5741], ["Hf", 0.8303, 0.8776, 0.6031], ["O", 0.0077, 0.5461, 0.6876], ["O", 0.4537, 0.7635, 0.8744], ["O", 0.8097, 0.4314, 0.6321], ["Sr", 0.1785, 0.2043, 0.5555], ["O", 0.1817, 0.987, 0.5502], ["Hf", 0.0312, 0.9546, 0.5183], ["O", 0.0003, 0.7591, 0.9528], ["O", 0.8682, 0.3517, 0.9729], ["Sr", 0.2327, 0.5359, 0.6917], ["O", 0.6893, 0.8194, 0.5743], ["Sr", 0.531, 0.7241, 0.5349], ["Sr", 0.7613, 0.2279, 0.5042], ["O", 0.1659, 0.6167, 0.9867], ["Sr", 0.4282, 0.1457, 0.4821], ["O", 0.3858, 0.371, 0.9767], ["Sr", 0.976, 0.7382, 0.8829], ["Sr", 0.2506, 0.5094, 0.7785], ["O", 0.2279, 0.7031, 0.6432], ["Sr", 0.4689, 0.2359, 0.9136], ["Sr", 0.4576, 0.7954, 0.4322], ["O", 0.2572, 0.1956, 0.4307], ["O", 0.3787, 0.7453, 0.4873], ["O", 0.1285, 0.35, 0.5077], ["O", 0.4191, 0.4966, 0.7337], ["Hf", 0.5153, 0.3517, 0.5454], ["O", 0.2796, 0.9817, 0.9452], ["Sr", 0.2199, 0.137, 0.7098], ["Hf", 0.3118, 0.6432, 0.8555], ["Sr", 0.0012, 0.5167, 0.623], ["O", 0.3564, 0.9629, 0.7851], ["O", 0.2742, 0.253, 0.8816], ["Sr", 0.6522, 0.6986, 0.8584], ["Sr", 0.7659, 0.8803, 0.7899], ["O", 0.6205, 0.0373, 0.7734], ["Sr", 0.7717, 0.9805, 0.892], ["O", 0.4677, 0.0362, 0.6294], ["O", 0.1348, 0.8032, 0.5083], ["Sr", 0.4206, 0.8286, 0.6481], ["O", 0.9102, 0.8695, 0.4867], ["Sr", 0.9261, 0.0085, 0.7027], ["O", 0.5646, 0.1738, 0.9723], ["Sr", 0.7847, 0.7709, 0.9618], ["Sr", 0.5406, 0.4871, 0.6774], ["Sr", 0.2371, 0.7595, 0.9456], ["O", 0.6997, 0.5146, 0.8208], ["O", 0.4211, 0.5564, 0.8235], ["O", 0.538, 0.4306, 0.5935], ["O", 0.425, 0.0847, 0.7197], ["Sr", 0.057, 0.2426, 0.4559], ["O", 0.3329, 0.4187, 0.649], ["Sr", 0.8191, 0.2598, 0.5955], ["Hf", 0.4377, 0.8767, 0.8293], ["O", 0.446, 0.7545, 0.9622], ["Hf", 0.8713, 0.5298, 0.8257], ["O", 0.1688, 0.5585, 0.8388], ["O", 0.9692, 0.2146, 0.7104], ["O", 0.9546, 0.4549, 0.7857], ["O", 0.7134, 0.5616, 0.7194], ["Hf", 0.6081, 0.0988, 0.8298], ["O", 0.6524, 0.0987, 0.4117], ["O", 0.6506, 0.1814, 0.8756], ["O", 0.3299, 0.7672, 0.5616], ["O", 0.6836, 0.9555, 0.9488], ["O", 0.5337, 0.8038, 0.7873], ["O", 0.0906, 0.165, 0.9728], ["O", 0.7582, 0.0377, 0.6147], ["Sr", 0.0293, 0.7344, 0.4502], ["O", 0.7826, 0.7716, 0.9], ["O", 0.8665, 0.8292, 0.7359], ["O", 0.6281, 0.9168, 0.8451], ["Sr", 0.1303, 0.4177, 0.8845], ["O", 0.247, 0.8354, 0.4195], ["O", 0.128, 0.5577, 0.5658], ["O", 0.1556, 0.6754, 0.7439], ["O", 0.0598, 0.0307, 0.4172], ["Hf", 0.3029, 0.8821, 0.5206], ["Sr", 0.2998, 0.1625, 0.8176], ["O", 0.5866, 0.4177, 0.9057], ["O", 0.3863, 0.243, 0.5534], ["O", 0.2711, 0.7997, 0.8328], ["Sr", 0.1638, 0.8661, 0.7745], ["Sr", 0.4716, 0.2801, 0.7419], ["O", 0.9479, 0.9136, 0.5638], ["Sr", 0.5454, 0.3978, 0.8434], ["Sr", 0.1238, 0.7696, 0.5848], ["O", 0.4595, 0.9666, 0.5189], ["Sr", 0.9425, 0.6263, 0.7452], ["Sr", 0.8458, 0.0127, 0.4455], ["O", 0.244, 0.2854, 0.7606], ["O", 0.4225, 0.0041, 0.4232], ["Sr", 0.5129, 0.5108, 0.4689], ["Hf", 0.2367, 0.0116, 0.4288], ["O", 0.5559, 0.8732, 0.7047], ["Sr", 0.3484, 0.5565, 0.5996], ["O", 0.5838, 0.2771, 0.6821]]}, "definitions": "The barrier for holes is the channel's valence edge less the insulator's, and that for electrons is the insulator's conduction edge less the channel's. By our own rule, the glass's valence edge passes over one filled level for every 20 anions, which in oxides usually puts it 0.2 to 0.7 eV under the highest, and with nitrogen can put it further. Its conduction edge passes over up to as many empty levels that are spread over fewer than ten atoms.", "run_times": ["r²SCAN and HSE06 on the channel's crystal in our DFT code (8 atoms): 85 s on 16 vCPUs (Intel Xeon).", "melt, quench and vibrations of the glass with PET-MAD, 6 runs (99 atoms): 2,639 to 2,759 s each on 4 vCPUs (AMD EPYC).", "r²SCAN relaxation of the glass in our DFT code, 6 runs (99 atoms): 403 to 711 s each on 16 vCPUs (AMD EPYC).", "levels of the glass in our DFT code, once with HSE06 and twice with dielectric-dependent PBE0, 6 runs (99 atoms): 349 to 619 s each on 16 vCPUs (AMD EPYC).", "melt and quench of the insulator on the channel with PET-MAD, 10 runs (232 atoms): 530 to 2,420 s each on 16 vCPUs (AMD EPYC, Intel Xeon).", "r²SCAN relaxation of the stack in our DFT code, 10 runs (232 atoms): 257 to 887 s each on 16 vCPUs (AMD EPYC, Intel Xeon)."]}